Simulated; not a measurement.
{"title": "The binding of F–F pairs in Ru", "host": {"structure": "hexagonal close-packed", "space_group": "P6_3/mmc (194)", "sites_in_the_supercell": 96, "its_shortest_side_Å": 10.8}, "method": "Plane-wave PAW DFT in VASP 6.6.1, at 0 K and with no zero-point energy, in one periodic supercell of the ideal crystal. The learned potential PET-MAD proposed starts, and r²SCAN relaxed them. PBEsol and RPBE are single points on those structures, scaled to each one's own volume, and might themselves prefer others. All three share r²SCAN's corrections for a denser k-mesh and for elastic images. Relaxations were at a fixed lattice, at 420 eV on a 3×3×2 shifted mesh. The pairs' began shaken, and any symmetry that they nearly ended with was then made exact. The guests' values are from final single points at 500 eV, on a 4×4×4 shifted mesh, with Gaussian smearing of 0.2 eV extrapolated to none. The denser mesh is 6×6×6 shifted, with r²SCAN's density held, so VASP warns of its stress and forces, which aren't used. The ratios of the host's axes are r²SCAN's in our DFT code, another code. The potential relaxed 38 placings of the pair, and r²SCAN 6 of those: the nearest few, and the potential's lowest. So a lower form, or a bound one further apart, can have been missed. Of the forms that the potential's lowest led to, 2 lay over 0.12 eV above r²SCAN's lowest at the relaxations' settings, and went no further. Sites are compared without the correction for images, with a replaced atom going to the bulk. No run with a guest had spin.", "definitions": "A binding energy is the total energy of the two lone guests' cells, less that of the pair's cell and the perfect one, so it's positive where they attract. It's corrected for each cell's elastic energy with its periodic images, by point dipoles in an anisotropic continuum, from r²SCAN's stresses and stiffness in all three methods. Each guest is on the site that r²SCAN found lowest for it alone, of those listed as tried, and may shift in a pair. Only the lowest place of each sort is given, and another, such as a second kind of void, can lie within 0.03 eV. The host lacks only the atoms that the guests replace. No further vacancy, antisite or third guest takes part, and nothing precipitates, though any of those may lie far lower. Spins are collinear, with no spin–orbit coupling. A relaxation volume is that by which the free crystal would swell, and a moment is that in the atom's own sphere. A guest's neighbours are the host's atoms up to 0.35 Å beyond its nearest. A lone guest's offset of under 0.1 Å from its site may only be left from a shaken start.", "lab_check": "Pairs of two substitutional guests narrowly missed one of our marks against measurements. For five first-neighbour pairs of In in Cu and Ag, measured by perturbed angular correlation (tabulated by Baumvol et al., Phys. Rev. B 22, 5115), r²SCAN's mean error is 0.032 eV, or 29% of their mean binding, where the mark was 30%. But its mean error in their differences is 78% of the mean difference, where the mark was 70%. The sign is right in those five, and in five of six others of In in Ag (measured by Sternik and Królas). The sixth, In–Mn, attracts in the lab, while r²SCAN finds next to no binding. No other host, and no non-metal guest, was checked.", "known_errors": "The cell's size is probably the largest error. Going from 108 to 256 atoms moved r²SCAN's binding energy of the closest pair by 0.004 eV (2%) for Al–Al in Cu and 0.005 (10%) for Cu–Cu in Al, but by 0.08 (48%) for Ti–O in Al, whose greatest fell by 0.06 (60%). So one of under about 0.1 eV may be the cell's, even where the methods agree. Relaxing at the coarser settings can leave 0.02 eV, which is 20% of a weak binding of 0.1 eV. In five cases, denser meshes moved r²SCAN's by up to 0.024 eV (at most 14% of a case's largest), and the other two methods', with the shared correction, by up to 0.04 (at most 42%). In two, a higher cutoff with harder datasets moved them by up to 0.008 eV (5%). Those tests moved a lone guest's relaxation volume by up to 1.3 Å³ (20%). A harder search with the same potential, from another seed, found no lower pair in 6 of 6 cases. All these tests were in Al or Cu, but for one of the self-consistent mesh in Mo. Halving the smearing moves a binding energy by 0.005 eV on average (5% of a weak one), and by up to 0.025. No second code has repeated these values.", "host's_volume_per_atom_Å³": {"r²SCAN": 13.56, "PBEsol": 13.33, "RPBE": 13.97}, "lone_guests_in_r²SCAN": {"F": {"site": "off-centre in a vacancy of Ru", "other_sites_tried_eV_above_it": {"between the sites": 1.45}, "neighbours_Å": "3 Ru at 2.15", "off_its_site_Å": 0.73, "Bader_charge": -0.68, "relaxation_volume_Å³": 0.2, "principal_elastic_dipoles_eV": [-1.3, 1.2, 1.2]}}, "pairs": [{"distance_Å": 2.22, "binding_energy_eV": {"r²SCAN": 1.528, "PBEsol": 1.52, "RPBE": 1.464}, "of_which_the_corrections_eV": {"for_images": -0.001, "to_the_densest_mesh": -0.021}, "r²SCAN": {"their_sites'_distance_Å": 2.65, "shared_neighbours": 0, "change_in_relaxation_volume_Å³": -0.6, "host's_largest_move_Å": 0.07, "first F": {"neighbours_Å": "2 Ru at 2.06", "off_its_site_Å": 0.79, "Bader_charge": -0.66}, "second F": {"neighbours_Å": "2 Ru at 2.08", "off_its_site_Å": 0.77, "Bader_charge": -0.66}}}, {"distance_Å": 2.34, "binding_energy_eV": {"r²SCAN": 1.421, "PBEsol": 1.393, "RPBE": 1.33}, "of_which_the_corrections_eV": {"for_images": 0.001, "to_the_densest_mesh": -0.023}, "r²SCAN": {"their_sites'_distance_Å": 2.65, "shared_neighbours": 0, "change_in_relaxation_volume_Å³": -1.0, "host's_largest_move_Å": 0.08, "first F": {"neighbours_Å": "2 Ru at 2.11, 1 Ru at 2.16", "off_its_site_Å": 0.79, "Bader_charge": -0.67}, "second F": {"neighbours_Å": "2 Ru at 2.13", "off_its_site_Å": 1.02, "Bader_charge": -0.68}}}, {"distance_Å": 2.6, "binding_energy_eV": {"r²SCAN": 0.202, "PBEsol": 0.112, "RPBE": 0.15}, "of_which_the_corrections_eV": {"for_images": 0.007, "to_the_densest_mesh": -0.02}, "r²SCAN": {"their_sites'_distance_Å": 4.27, "shared_neighbours": 3, "change_in_relaxation_volume_Å³": 1.0, "host's_largest_move_Å": 0.14, "first F": {"neighbours_Å": "3 Ru at 2.14", "off_its_site_Å": 0.84, "Bader_charge": -0.68}, "second F": {"neighbours_Å": "3 Ru at 2.14", "off_its_site_Å": 0.84, "Bader_charge": -0.68}}}, {"distance_Å": 3.73, "binding_energy_eV": {"r²SCAN": 0.003, "PBEsol": 0.005, "RPBE": 0.002}, "of_which_the_corrections_eV": {"for_images": 0.002, "to_the_densest_mesh": -0.001}, "r²SCAN": {"their_sites'_distance_Å": 3.79, "shared_neighbours": 0, "change_in_relaxation_volume_Å³": 0.0, "host's_largest_move_Å": 0.08, "first F": {"neighbours_Å": "2 Ru at 2.12, 1 Ru at 2.17", "off_its_site_Å": 0.74, "Bader_charge": -0.68}, "second F": {"neighbours_Å": "2 Ru at 2.16, 1 Ru at 2.17", "off_its_site_Å": 0.72, "Bader_charge": -0.68}}}], "greatest_binding_energy_of_these_eV": {"r²SCAN": 1.528, "PBEsol": 1.52, "RPBE": 1.464}, "the_methods'_agreement": {"the_closest_form": "attracts in r²SCAN, PBEsol and RPBE", "each_method's_lowest_form": "attracts in r²SCAN, PBEsol and RPBE", "methods_that_prefer_another_form_than_r²SCAN's_by_over_0.02_eV": "none"}, "pairing_constant": {"about": "The number of pairs over the product of the lone guests' numbers, all three counted per host atom, in a dilute solution at equilibrium. It's summed over the listed forms that bind, each by its number of orientations, and has no vibrational or magnetic entropy, so it's good only to an order of magnitude at best. It's less sure where a lone guest rattles on its site, as F does in Cu, whose 24 orientations could as well count as one. The guests may not move fast enough to reach it.", "log10_at_100_°C": {"r²SCAN": 20.5, "PBEsol": 20.4, "RPBE": 19.7}, "log10_at_400_°C": {"r²SCAN": 11.4, "PBEsol": 11.3, "RPBE": 10.9}}, "atoms_near_r²SCAN's_lowest_pair_Å": "F 0.00 0.00 0.00; F 1.83 -1.05 -0.68; Ru 0.21 1.51 -1.39; Ru -1.21 -0.94 -1.39; Ru 1.55 -2.53 0.76; Ru 2.97 -0.08 0.76; Ru 2.93 -3.30 -1.40; Ru 4.32 -0.89 -1.40; Ru -1.17 2.28 0.77; Ru -2.55 -0.13 0.77; Ru 2.93 1.49 -1.39; Ru 0.17 -3.28 -1.39; Ru 1.59 2.27 0.76; Ru -1.17 -2.51 0.76; Ru 4.27 -2.46 0.75; Ru 1.56 -2.45 -3.52; Ru 2.90 -0.13 -3.52; Ru -2.50 1.45 -1.37; Ru 0.20 1.43 2.88; Ru -1.13 -0.89 2.88; Ru 0.23 -0.13 -3.53", "doubts": ["Each guest replaces an atom of its own. The two weren't tried in place of a single atom, which may be lower.", "Some of these results are doubtful; see the notes after them."], "notes_on_the_results": {"doubts": ["Alone, F is in effect an interstitial bound to a vacancy, so part of a binding may be to the vacancy."]}, "run_times": ["a reference's energy against its size, by r²SCAN in VASP (2 atoms): 155 s on 32 vCPUs (AMD EPYC).", "a reference's energy against its size, by PBEsol in VASP (2 atoms): 89 s on 32 vCPUs (AMD EPYC).", "a reference's energy against its size, by RPBE in VASP (2 atoms): 108 s on 32 vCPUs (AMD EPYC).", "a relaxation by r²SCAN at the quick settings, in VASP, 13 runs (96 to 97 atoms): 1,445 to 33,849 s each on 32 vCPUs (AMD EPYC, Intel Xeon).", "the strained host, for its stiffness, by r²SCAN in VASP, 6 runs (2 atoms): 556 to 1,048 s each on 32 vCPUs (AMD EPYC).", "tests of the perfect cell for a distortion and a moment, by r²SCAN in VASP (96 atoms): 9,716 s on 32 vCPUs (AMD EPYC).", "a single point by r²SCAN at the final settings, and on a denser mesh with its density held, in VASP, 7 runs (96 to 97 atoms): 3,997 to 19,159 s each on 32 vCPUs (AMD EPYC, Intel Xeon).", "a search with the learned potential PET-MAD, 5 runs: 42 to 162 s each on 8 vCPUs (AMD EPYC, Intel Xeon).", "a single point by PBEsol at the final settings, in VASP, 6 runs (96 atoms): 826 to 2,318 s each on 32 vCPUs (AMD EPYC, Intel Xeon).", "a single point by RPBE at the final settings, in VASP, 6 runs (96 atoms): 623 to 5,085 s each on 32 vCPUs (AMD EPYC, Intel Xeon)."]}